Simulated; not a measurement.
{"formula": "Ti4CoGa", "space_group": "P4/mcc", "property": "electric field gradients and quadrupole couplings", "method": {"name": "r²SCAN", "program": "dft", "known_error": "In our tests on 74 crystals, none a known magnet or with a U, 83 quadrupole couplings lay typically 10% from the measured ones, but small ones can be far off, and in four salts with nearly degenerate d orbitals Fe's Mössbauer splittings were mostly 1.6 to 3 times too large."}, "notes": ["The gradients are for atoms at rest. Vzz is the tensor's principal value of largest size. A coupling is the size of eQVzz/h, for the isotope's tabulated quadrupole moment Q (Stone, IAEA, INDC(NDS)-0833, 2021).", "The remaining notes are on the crystal's structure and ground state.", "r²SCAN puts the magnetic metals Cr, Fe and Co too low in energy beside many of their compounds, so one that has been made can seem unstable, most of all where that element is among its competing phases."], "caution": "Some of these results are doubtful; see the notes after them.", "values": {"sites": {"Ti": {"Vzz_1e21_V_per_m2": 3.3, "asymmetry": 0.12, "isotope": "49Ti", "quadrupole_coupling_size_MHz": 19.7, "highest_NQR_line_MHz": 4.22}, "Co": {"Vzz_1e21_V_per_m2": -2.38, "asymmetry": 0.0, "isotope": "59Co", "quadrupole_coupling_size_MHz": 24.1, "highest_NQR_line_MHz": 5.17}, "Ga": {"Vzz_1e21_V_per_m2": 5.13, "asymmetry": 0.0, "Vzz_axis": "along c (towards a neighbouring Ga)", "isotope": "69Ga", "quadrupole_coupling_size_MHz": 21.2, "highest_NQR_line_MHz": 10.6}}}, "structure": {"cell": {"a": 6.086, "c": 5.097}, "sites": [["Ti", "8m", 0.1449, 0.3239, 0], ["Co", "2a", 0, 0, 0.25], ["Ga", "2c", 0.5, 0.5, 0.25]], "relaxed_in": "r²SCAN", "starting_structure": "a calculated one from the Alexandria database"}, "ground_state": {"method": "r²SCAN", "program": "dft", "energy_above_hull_meV_per_atom": 108, "magnetic_order": "ferrimagnetic", "kind_of_order_is_decided_in_this_method": false}, "notes_on_the_results": {"notes": ["By Löwdin's projections, Ga's p orbital along the axis of Vzz holds 0.79 electrons, and the two across it 1.04 each on average. These counts move charge from anions to cations, so they compare only between sites with like neighbours, and to about 0.03 electron. In our tests such counts followed large changes of a gradient, but not always those of about 10%.", "At Ti and Co, a coarser mesh of k-points may change the gradient by up to a quarter, or by 0.04 × 10²¹ V/m² where it is small.", "The gradients are those of the magnetic state, whose order, uneven filling of the orbitals or slight distortion can give a site a gradient or an asymmetry that the structure's symmetry forbids. Where it makes a site's atoms differ, the largest is given. Vzz runs from +4.83 to +5.13 at Ga, from +3.20 to +3.30 at Ti and from −2.38 to −2.24 at Co. An NQR line leaves out the hyperfine field of that order, which would split it.", "The remaining notes are on the crystal's structure and ground state.", "The magnetic order is undecided, since the lowest states are too close to rank with confidence. DFT often gives a metal weak moments that the real one lacks, so this one's may not be real.", "In its magnetic order, a distortion shifts atoms by up to 0.02 Å, which is averaged out in the structure that is given."]}, "run_times": {"this_property": ["r²SCAN single point with electric field gradients, 2 runs (24 atoms, spin-polarised): 93 s (256 k-points) and 2.6 min (512 k-points) on 16 vCPUs (AMD EPYC).", "r²SCAN single point (24 atoms, 256 k-points, spin-polarised): 3.6 min on 16 vCPUs (Intel Xeon).", "Together these used 2.1 vCPU-hours."]}}